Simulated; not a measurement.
{"formula": "C14H24Si2", "space_group": "C2/m", "property": "band gap", "method": {"name": "HSE06, without phonons or spin–orbit coupling, but for the values that name the coupling", "program": "dft", "known_error": "In our tests on crystals of molecules or rare-gas atoms, HSE06's gap was 2 to 4.6 eV narrower than our G₀W₀'s and 3.8 narrower than one measured band gap, though 0.3 above one edge of absorption."}, "notes": ["Coordinates of k are in the reciprocal axes of the conventional cell."], "values": {"band_gap_eV": 5.63, "gap_type": "indirect", "valence_top_at": "zone-boundary point k = (0.5, 0.5, −0.5)", "conduction_bottom_at": "zone-boundary point k = (0.5, 0.5, 0)", "least_direct_gap_eV": 5.68, "least_direct_gap_at": "zone-boundary point k = (0.5, 0.5, −0.5)", "band_gap_with_spin_orbit_eV": 5.63}, "structure": {"cell": {"a": 13.772, "b": 10.44, "c": 5.53, "beta": 107.4}, "sites": [["Si", "4i", 0.1559, 0, 0.8725], ["C", "4g", 0, 0.3665, 0], ["C", "4i", 0.0377, 0, 0.9635], ["C", "4i", 0.2624, 0, 0.1739], ["C", "8j", 0.0449, 0.4333, 0.2234], ["C", "8j", 0.1582, 0.1482, 0.6852], ["H", "4g", 0, 0.2625, 0], ["H", "4i", 0.3361, 0, 0.1375], ["H", "8j", 0.0792, 0.3817, 0.3982], ["H", "8j", 0.1027, 0.1429, 0.4969], ["H", "8j", 0.1415, 0.2325, 0.7829], ["H", "8j", 0.2338, 0.1609, 0.6622], ["H", "8j", 0.2419, 0.4155, 0.7135]], "relaxed_in": "r²SCAN+rVV10", "starting_structure": "a measured one from the Crystallography Open Database"}, "ground_state": {"method": "r²SCAN+rVV10", "program": "dft", "energy_above_hull_meV_per_atom": 114, "band_gap_eV": 4.85, "magnetic_order": "none"}, "notes_on_the_results": {"notes": ["Spin–orbit coupling doesn't change the gap in r²SCAN on this structure, and so is taken not to change HSE06's.", "The remaining notes are on the crystal's structure and ground state.", "Its volume ends 8% smaller than in the measured structure from which it began. The calculation leaves out thermal and zero-point expansion."]}, "run_times": {"this_property": ["HSE06 single point with band energies (40 atoms, 18 k-points, bands at 7 k-points): 17 s on 16 vCPUs (AMD EPYC).", "r²SCAN single point (40 atoms, 30 k-points): 11 s on 4 vCPUs (Intel Xeon).", "r²SCAN single point (40 atoms, 96 k-points): 7 s on 16 vCPUs (AMD EPYC).", "r²SCAN single point with band energies, 2 runs (40 atoms, 30 k-points): 9 s (bands at 55 k-points) and 11 s (bands at 81 k-points) on 16 vCPUs (AMD EPYC).", "r²SCAN+SOC single point with band energies (40 atoms, 30 k-points, with a search for the band edges over many further k-points): 15 s on 16 vCPUs (AMD EPYC).", "Together these used 16 vCPU-minutes.", "Of these, the runs added for a study of the band edges with spin–orbit coupling (methods run: r²SCAN, r²SCAN+SOC) used 12 vCPU-minutes.", "A calculation may also rest on runs that weren't added for it."]}}